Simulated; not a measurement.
{"formula": "Ti3MnPd2Al3", "space_group": "P-62m", "property": "relaxed structure and formation energy", "method": {"name": "r²SCAN", "program": "dft", "known_error": "On magnetic metals in our tests, it missed measured formation enthalpies by 0.08 eV per atom and volumes by 2% on average. Its competing phases and elements may have used any of our builds. Put on one zero, their energies agreed within 0.13 meV per atom in nine of ten, but about one magnetic run in fifty ended in another state."}, "notes": ["A learned potential took the relaxation's first steps, and DFT finished it. No distortion of lower symmetry was looked for, except any that an order of spins or orbitals brings, so the crystal may be unstable against one.", "The hull is built from a list of measured and predicted phases of these elements, in the same method. Most of those were relaxed by a learned potential and then loosely by DFT, which in a few left the potential's cell as it was.", "In our tests the cohesive energies of 22 transition metals missed by 0.4 eV per atom on average, and a compound carries its elements' errors in proportion.", "The states at the Fermi level are averaged over about 0.1 eV.", "Our list of phases has no other structure of this formula, so none was compared."], "caution": "Some of these results are doubtful; see the notes after them.", "structure": {"cell": {"a": 7.321, "c": 2.906}, "sites": [["Ti", "3f", 0.2612, 0, 0], ["Mn", "1b", 0, 0, 0.5], ["Pd", "2c", "1/3", "2/3", 0], ["Al", "3g", 0.6229, 0, 0.5]], "relaxed_in": "r²SCAN", "before_relaxation": {"source": "a calculated one from the Alexandria database", "space_group": "P-62m", "cell": {"a": 7.353, "c": 2.922}, "sites": [["Ti", "3f", 0.2619, 0, 0], ["Mn", "1b", 0, 0, 0.5], ["Pd", "2c", "1/3", "2/3", 0], ["Al", "3g", 0.6244, 0, 0.5]]}}, "values": {"formation_energy_eV_per_atom": -0.536, "energy_above_hull_meV_per_atom": 64, "cohesive_energy_eV_per_atom": 4.56, "band_gap_eV": 0.0, "states_at_fermi_level_per_eV_per_atom": 0.64, "unenhanced_sommerfeld_coefficient_mJ_per_K2_per_mol_of_atoms": 1.5, "density_g_per_cm3": 6.06, "volume_Å3_per_atom": 14.99, "magnetic_order": "ferrimagnetic", "kind_of_order_is_decided_in_this_method": false, "net_moment_μB_per_formula_unit": 0.72, "dimensions_of_bonding": 3, "is_polar": false, "nearest_neighbours_Å": {"Ti–Mn": 2.4, "Pd–Al": 2.72}, "neighbours": {"Ti": "2 Mn at 2.40 Å (74° apart), 2 Pd at 2.74 Å, 6 Al (4 at 2.85 and 2 at 3.02 Å) and 2 Ti at 2.91 Å", "Mn": "6 Ti at 2.40 Å, 3 Al at 2.76 Å and 2 Mn at 2.91 Å", "Pd": "6 Al at 2.72 Å, 3 Ti at 2.74 Å and 2 Pd at 2.91 Å", "Al": "4 Pd at 2.72 Å, 1 Mn at 2.76 Å, 6 Ti (4 at 2.85 and 2 at 3.02 Å) and 2 Al at 2.91 Å"}, "lowest_mixture_of_other_formulas": [{"formula": "Ti2MnAl", "space_group": "F-43m", "share_of_atoms": 0.444, "formation_energy_eV_per_atom": -0.368, "structure_is_from": "the Materials Project"}, {"formula": "TiPdAl", "space_group": "P6_3/mmc", "share_of_atoms": 0.333, "formation_energy_eV_per_atom": -0.691, "structure_is_by_analogy": true}, {"formula": "PdAl", "space_group": "P2_13", "share_of_atoms": 0.222, "formation_energy_eV_per_atom": -0.926, "structure_is_from": "the Materials Project"}], "energy_above_that_mixture_meV_per_atom": 64}, "notes_on_the_results": {"notes": ["The formation energy is relative to ω-Ti (lower in r²SCAN than its usual form), antiferromagnetic δ-Mn (lower in r²SCAN than its usual form), fcc Pd (ferromagnetic in r²SCAN, unlike the real metal; the moments lower that metal by about 10 meV per Pd atom) and fcc Al.", "The magnetic order is undecided, since the lowest states are too close to rank with confidence. DFT often gives a metal weak moments that the real one lacks, so this one's may not be real."]}, "run_times": {"relaxation_and_ground_state": ["The learned potential PET-OMat, first guess at the structure, which DFT may not use (9 atoms): 10 s on 4 vCPUs (AMD EPYC).", "r²SCAN single point, 12 runs (9 atoms): from 11 s (378 k-points, light settings) to 61 s (833 k-points, spin-polarised) on 4 vCPUs (AMD EPYC), summing to 6.5 min.", "r²SCAN single point, 3 runs (18 atoms, spin-polarised, light settings): from 28 s (234 k-points) to 57 s (252 k-points) on 16 vCPUs (AMD EPYC), summing to 2.3 min.", "r²SCAN relaxation, 4 runs (9 atoms): from 13 s (833 k-points, 6 steps) to 27 s (300 k-points, spin-polarised, 8 steps) on 16 vCPUs, summing to 84 s.", "r²SCAN single point, 5 runs (18 atoms, spin-polarised, light settings): from 37 s (189 k-points) to 1.9 min (324 k-points) on 16 vCPUs (AMD EPYC), summing to 7.2 min.", "r²SCAN single point, 3 runs (9 atoms, spin-polarised, light settings): from 69 s (468 k-points) to 1.9 min (325 k-points) on 4 vCPUs (AMD EPYC), summing to 4.3 min.", "r²SCAN single point with band energies (9 atoms, 833 k-points, bands at 164 k-points, spin-polarised): 33 s on 16 vCPUs (Intel Xeon).", "Together these used 3.8 vCPU-hours."]}}